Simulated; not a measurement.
{"formula": "NaAg2Be2F7", "space_group": "R32", "property": "band gap", "method": {"name": "HSE06, without phonons or spin–orbit coupling, but for the values that name the coupling", "program": "dft"}, "notes": ["Coordinates of k are in the reciprocal axes of the conventional cell."], "structure": {"cell": {"a": 4.993, "c": 20.612}, "sites": [["Na", "3a", 0, 0, 0], ["Ag", "6c", 0, 0, 0.1771], ["Be", "6c", 0, 0, 0.4224], ["F", "3b", 0, 0, 0.5], ["F", "18f", 0.0152, 0.3077, 0.5922]], "relaxed_in": "r²SCAN", "starting_structure": "a calculated one from the Alexandria database"}, "values": {"band_gap_eV": 4.26, "gap_type": "indirect", "valence_top_at": "zone-boundary point k = (0, 0.5, 1)", "conduction_bottom_at": "Γ", "least_direct_gap_eV": 4.41, "least_direct_gap_at": "Γ", "band_gap_with_spin_orbit_eV": 4.16}, "ground_state": {"method": "r²SCAN", "program": "dft", "energy_above_hull_meV_per_atom": 44, "band_gap_eV": 2.81, "magnetic_order": "none"}, "notes_on_the_results": {"notes": ["The gap with spin–orbit coupling is HSE06's, less the 0.10 eV that the coupling takes from the gap in r²SCAN on this structure."], "on_the_method": {"known_error": "In our tests on ten ionic halides to which it gave 4 to 6 eV, HSE06 was 1.1 to 2.6 eV narrower than the measured band gap."}}, "run_times": {"this_property": ["HSE06 single point with band energies (12 atoms, 108 k-points, bands at 2 k-points): 51 s on 16 vCPUs (Intel Xeon).", "r²SCAN+SOC single point with band energies (12 atoms, 108 k-points, with a search for the band edges over many further k-points): 23 s on 16 vCPUs (Intel Xeon).", "Together these used 20 vCPU-minutes.", "Of these, the runs added for a study of the band edges with spin–orbit coupling (methods run: r²SCAN+SOC) used 6.1 vCPU-minutes.", "A calculation may also rest on runs that weren't added for it."]}}